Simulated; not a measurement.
{"formula": "BiScRuO6", "space_group": "P-31c", "property": "surface energy and work function", "of": {"face": "(1 0 -1 2)", "termination": "2 O, with O at 0.27 Å beneath it as cut"}, "method": {"name": "r²SCAN on a slab", "program": "dft", "known_error": "In our r²SCAN tests on four faces of Fe and Ni, work functions were 0.25 to 1.0 eV too low, and Fe's mean surface energy matched measurement; other magnets' are untested."}, "notes": ["The slab was started in the crystal's magnetic order, and no other was tried at the face.", "The surface stress is rough: in our test on one face of a metal, it went from 0.8 to 1.9 N/m with the mesh and the thickness.", "The moments are sizes, for each element's outermost atoms, however deep those lie. Each is within a sphere whose radius is about 0.4 of its atom's shortest bond, so a change in that bond at the face changes the value by that alone.", "The cut breaks 5.8 Bi–O (2.27 Å), 2.9 Ru–O (1.94 Å) and 2.9 Sc–O (2.08 Å) bonds per nm², for the two new faces together.", "The slab is bare and stoichiometric. A learned potential (PET-OMat) chose its cut and starting positions, from which r²SCAN relaxed it, with its middle held. A reconstruction may have been missed, and no other thickness was tried.", "The values leave out spin–orbit coupling.", "The remaining notes are on the crystal's structure and ground state.", "Without a U, r²SCAN can turn an insulating oxide or halide with moments into a metal.", "The magnetic orders were compared without spin–orbit coupling, which is strong on Ru, and can change which is lowest.", "r²SCAN can give a metal moments that are too large, or that the real one lacks, and can choose the wrong order."], "caution": "Some of these results are doubtful; see the notes after them.", "structure": {"cell": {"a": 5.252, "c": 9.449}, "sites": [["Bi", "2b", 0, 0, 0], ["Sc", "2c", "1/3", "2/3", 0.25], ["Ru", "2d", "2/3", "1/3", 0.25], ["O", "12i", 0.0206, 0.3683, 0.635]], "relaxed_in": "r²SCAN", "starting_structure": "a calculated one from the Alexandria database", "slab": {"atoms": 72, "thickness_A": 13.1, "surface_cell": {"a": 5.25, "b": 13.12, "gamma": 90.0}}}, "values": {"surface_energy_J_per_m2": 0.63, "work_function_eV": 6.11, "tensile_surface_stress_averaged_over_directions_N_per_m": -1.0, "outer_atoms_move_out_from_slab_middle_A": {"O": -0.08}, "moment_within_spheres_of_topmost_atoms_μB": {"Ru": 0.43}, "their_moment_within_spheres_in_the_crystal_μB": {"Ru": 1.31}}, "ground_state": {"method": "r²SCAN", "program": "dft", "energy_above_hull_meV_per_atom": 46, "magnetic_order": "ferromagnetic"}, "notes_on_the_results": {"notes": ["Relaxing moves O atoms by up to 1.4 Å, so the values are of a face that has rearranged, and may no longer end as it was cut."]}, "run_times": {"this_property": ["The learned potential PET-OMat, first guess at the structure, which DFT may not use (18 atoms): 7 s on 4 vCPUs (AMD EPYC).", "The learned potential PET-OMat, screening and relaxations of candidate slabs, 4 runs: from 2.1 min (at most 96 atoms, 1 face) to 9.9 min (at most 96 atoms, 11 faces) on 16 vCPUs (AMD EPYC), summing to 23 min.", "r²SCAN relaxation in a fixed cell, 3 runs (spin-polarised, cell with vacuum): from 2.3 min (54 atoms, 28 k-points, 6 steps) to 9.1 min (72 atoms, 28 k-points, 10 steps) on 16 vCPUs (Intel Xeon), summing to 15 min.", "r²SCAN single point, 6 runs (spin-polarised): from 3.1 min (18 atoms, 1,100 k-points) to 10 min (72 atoms, 55 k-points, cell with vacuum) on 16 vCPUs (Intel Xeon), summing to 34 min.", "Together these used 19 vCPU-hours.", "These runs were for 3 cuts of its faces together."]}}